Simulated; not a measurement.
{"formula": "C6H4Ag2N2O5", "space_group": "P2_1/c", "property": "electric field gradients and quadrupole couplings", "method": {"name": "r²SCAN+rVV10", "program": "dft", "known_error": "In our tests on 74 crystals, 83 quadrupole couplings of various elements lay typically 10% from the measured ones, and within 25% four times in five, though small ones can be far off."}, "notes": ["The gradients are for atoms at rest. Vzz is the tensor's principal value of largest size. A coupling is the size of eQVzz/h, for the isotope's tabulated quadrupole moment Q (Stone, IAEA, INDC(NDS)-0833, 2021). A site's number counts its element's sites in the structure's order.", "Our tests had no ²H, and no ¹⁴N in a molecule. Where water or a CH₃, NH₃ or NH₄ group turns, a measured coupling is an average, and can be far smaller.", "The remaining notes are on the crystal's structure and ground state.", "r²SCAN+rVV10 puts Cu's and Ag's filled d levels too high, so such a compound's gap is typically 0.6 to 1.1 eV too narrow, and can close."], "caution": "Some of these results are doubtful; see the notes after them.", "values": {"sites": {"Ag1": {"Vzz_1e21_V_per_m2": 13.9, "asymmetry": 0.76}, "Ag2": {"Vzz_1e21_V_per_m2": 19.8, "asymmetry": 0.35}, "C1": {"Vzz_1e21_V_per_m2": 3.31, "asymmetry": 0.07}, "C2": {"Vzz_1e21_V_per_m2": 2.32, "asymmetry": 0.7}, "C3": {"Vzz_1e21_V_per_m2": 3.49, "asymmetry": 0.08}, "C4": {"Vzz_1e21_V_per_m2": 3.01, "asymmetry": 0.68}, "C5": {"Vzz_1e21_V_per_m2": 3.17, "asymmetry": 0.86}, "C6": {"Vzz_1e21_V_per_m2": 3.52, "asymmetry": 0.77}, "O1": {"Vzz_1e21_V_per_m2": -11.2, "asymmetry": 0.64, "isotope": "17O", "quadrupole_coupling_size_MHz": 6.91, "highest_NQR_line_MHz": 1.94}, "O2": {"Vzz_1e21_V_per_m2": -11.3, "asymmetry": 0.58, "isotope": "17O", "quadrupole_coupling_size_MHz": 6.97, "highest_NQR_line_MHz": 1.98}, "O3": {"Vzz_1e21_V_per_m2": -13.0, "asymmetry": 0.8, "isotope": "17O", "quadrupole_coupling_size_MHz": 8.03, "highest_NQR_line_MHz": 2.2}, "O4": {"Vzz_1e21_V_per_m2": -9.49, "asymmetry": 0.89, "isotope": "17O", "quadrupole_coupling_size_MHz": 5.87, "highest_NQR_line_MHz": 1.58}, "O5": {"Vzz_1e21_V_per_m2": -12.3, "asymmetry": 0.53, "isotope": "17O", "quadrupole_coupling_size_MHz": 7.6, "highest_NQR_line_MHz": 2.17}, "N1": {"Vzz_1e21_V_per_m2": -8.34, "asymmetry": 0.45, "Vzz_axis": "at 58° to its shortest bond (to C)", "isotope": "14N", "quadrupole_coupling_size_MHz": 4.12, "highest_NQR_line_MHz": 3.56}, "N2": {"Vzz_1e21_V_per_m2": -7.52, "asymmetry": 0.31, "Vzz_axis": "at 57° to its shortest bond (to C)", "isotope": "14N", "quadrupole_coupling_size_MHz": 3.72, "highest_NQR_line_MHz": 3.08}, "H1": {"Vzz_1e21_V_per_m2": 4.07, "asymmetry": 0.1, "isotope": "2H", "quadrupole_coupling_size_MHz": 0.281, "highest_NQR_line_MHz": 0.218}, "H2": {"Vzz_1e21_V_per_m2": 3.3, "asymmetry": 0.12, "isotope": "2H", "quadrupole_coupling_size_MHz": 0.228, "highest_NQR_line_MHz": 0.178}, "H3": {"Vzz_1e21_V_per_m2": 2.74, "asymmetry": 0.05, "isotope": "2H", "quadrupole_coupling_size_MHz": 0.189, "highest_NQR_line_MHz": 0.144}, "H4": {"Vzz_1e21_V_per_m2": 2.73, "asymmetry": 0.09, "isotope": "2H", "quadrupole_coupling_size_MHz": 0.189, "highest_NQR_line_MHz": 0.146}}}, "structure": {"cell": {"a": 7.328, "b": 15.986, "c": 7.134, "beta": 113.2}, "sites": [["Ag", "4e", 0.0212, 0.1107, 0.4673], ["Ag", "4e", 0.2587, 0.604, 0.8402], ["C", "4e", 0.0412, 0.1891, 0.9873], ["C", "4e", 0.2276, 0.2194, 0.1588], ["C", "4e", 0.352, 0.0697, 0.2712], ["C", "4e", 0.3712, 0.1639, 0.285], ["C", "4e", 0.4225, 0.1697, 0.8276], ["C", "4e", 0.4347, 0.7247, 0.5473], ["O", "4e", 0.0121, 0.1112, 0.9759], ["O", "4e", 0.0681, 0.7423, 0.6337], ["O", "4e", 0.1827, 0.5153, 0.2465], ["O", "4e", 0.2732, 0.0374, 0.3819], ["O", "4e", 0.424, 0.0315, 0.1638], ["N", "4e", 0.255, 0.1981, 0.6834], ["N", "4e", 0.4616, 0.6927, 0.068], ["H", "4e", 0.1632, 0.5072, 0.372], ["H", "4e", 0.3259, 0.5241, 0.2868], ["H", "4e", 0.2993, 0.7031, 0.4263], ["H", "4e", 0.442, 0.1026, 0.8461]], "relaxed_in": "r²SCAN+rVV10", "starting_structure": "a measured one from the Crystallography Open Database"}, "ground_state": {"method": "r²SCAN+rVV10", "program": "dft", "energy_above_hull_meV_per_atom": 235, "magnetic_order": "none"}, "notes_on_the_results": {"notes": ["By Löwdin's projections, N1's p orbital along the axis of Vzz holds 1.57 electrons, and the two across it 1.15 each on average; N2's p orbital along the axis of Vzz holds 1.57 electrons, and the two across it 1.17 each on average. These counts move charge from anions to cations, so they compare only between sites with like neighbours, and to about 0.03 electron. In our tests such counts followed large changes of a gradient, but not always those of about 10%.", "Where the asymmetry is near 1, Vzz's sign and axis say little.", "The remaining notes are on the crystal's structure and ground state.", "Its volume ends 7% smaller than in the measured structure from which it began."]}, "run_times": {"this_property": ["r²SCAN+rVV10 single point with electric field gradients (76 atoms, 60 k-points): 41 s on 16 vCPUs (Intel Xeon).", "r²SCAN+rVV10 single point (76 atoms, 60 k-points): 83 s on 16 vCPUs (Intel Xeon).", "Together these used 33 vCPU-minutes."]}}